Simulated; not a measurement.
{"formula": "Sr2ScTaO6", "space_group": "Fm-3m", "property": "refractive index and optical absorption", "method": {"name": "r²SCAN by independent particles, moved to HSE06's gap, without excitons, local fields, phonons or spin–orbit coupling", "program": "dft", "known_error": "In our tests on 54 crystals with direct gaps over 1.2 eV, it missed the refractive index measured below the gap by 3% on average, while Abbe numbers were about a quarter too high, and absorption near the edge was often only half the measured."}, "notes": ["The onsets share the error of HSE06's gap. In our tests on 35 oxides of early transition metals to which it gave over 4 eV, HSE06's gap was always wider than the measured one, mostly an edge of absorption, by 1.0 eV on average.", "The remaining notes are on the crystal's structure and ground state.", "In a wide-gap oxide of Ti, V, Nb, Ta, Mo or W, the gap in r²SCAN is typically 0 to 15% below the measured edge of absorption, by our tests."], "caution": "Some of these results are doubtful; see the notes after them.", "values": {"refractive_index_at_long_wavelengths": 2.0, "electronic_permittivity": 3.99, "refractive_index_at_589_nm": 2.04, "abbe_number": 35, "onset_of_direct_absorption_at_1_per_μm_eV": 5.16, "onset_above_band_gap_eV": 0.38, "onset_of_direct_absorption_at_10_per_μm_eV": 5.54, "direct_absorption_at_589_nm_per_μm": 0, "efficiency_of_an_ideal_solar_cell_0.5_μm_thick_by_direct_absorption_percent": 0.0}, "structure": {"cell": {"a": 8.093}, "sites": [["Sr", "8c", 0.25, 0.25, 0.25], ["Sc", "4a", 0, 0, 0], ["Ta", "4b", 0.5, 0.5, 0.5], ["O", "24e", 0.2558, 0, 0]], "relaxed_in": "r²SCAN", "starting_structure": "a guess, made by putting other elements into a known structure and scaling its cell"}, "ground_state": {"method": "r²SCAN", "program": "dft", "energy_above_hull_meV_per_atom": 20, "magnetic_order": "none"}, "notes_on_the_results": {"notes": ["Every transition is moved up by 1.05 eV, which makes the least direct gap 4.78 eV, as in HSE06. That is also its band gap.", "The transition across r²SCAN's least direct gap, at Γ, is forbidden or nearly so: its Kane energy 2|p|²/m is under 0.01 eV. The first transition at that point whose mean Kane energy is 1 eV or more lies 0.36 eV higher.", "Direct absorption that is under 1 per μm, but can still matter in a thick piece, begins at the least direct gap of 4.78 eV.", "Up to 12 eV, the mean ε₂, smoothed by 0.1 eV, has peaks of 5.0 at 7.0 eV, 7.2 at 8.0 eV, 6.1 at 9.9 eV and 4.5 at 11.1 eV.", "Spin–orbit coupling, which is left out, narrows the least direct gap by 0.07 eV, and may move the onsets by as much.", "The remaining notes are on the crystal's structure and ground state.", "The crystal lies 20 meV per atom above another structure of this formula, one from the Materials Project in space group P2_1/c."]}, "run_times": {"this_property": ["HSE06 single point (10 atoms, 4×4×4 k-mesh): 12 s on 16 vCPUs (AMD EPYC).", "r²SCAN single point with independent-particle optics (10 atoms, 5×5×5 k-mesh, 90 bands, k·p interpolation between the k-points): 21 s on 4 vCPUs (AMD EPYC).", "r²SCAN single point with independent-particle optics (10 atoms, 5×5×5 k-mesh, 1 k-point for the optics, 38 empty bands): 6 s on 4 vCPUs (AMD EPYC).", "Together these used 5.0 vCPU-minutes."]}}